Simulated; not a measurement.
{"what": "the O 1s and Al 2p XPS lines at a defect", "defect": "interstitial O", "place": "2.9 Å into the amorphous Al₂O₃ from interface 2, amorphous InGa₃Zn₂O₈ over amorphous Al₂O₃", "stack": "amorphous Al₂O₃ on amorphous InGa₃Zn₂O₈", "series": ["XPS lines: interstitial O in a stack of amorphous Al₂O₃ on amorphous InGa₃Zn₂O₈, by its depth at interface 2, amorphous InGa₃Zn₂O₈ over amorphous Al₂O₃"], "model": "The clean cell has 270 atoms and is 11.0 × 11.0 Å in the plane. It repeats 14 Å of amorphous InGa₃Zn₂O₈ and 11 Å of amorphous Al₂O₃, with no vacuum. The periodic stack has 14 Å of amorphous InGa₃Zn₂O₈ and 11 Å of amorphous Al₂O₃, with two abrupt interfaces and no hydrogen. Both glasses were melted and quenched together, with walls to keep their cations from mixing, on the learned potential NEP89, and then annealed on the learned potential PET-MAD, while a restraint kept the layers from polarising along the normal. This one was chosen from 8 that r²SCAN relaxed, by their energies, gaps, built-in fields and odd coordinations. It was quenched as InGaZnO₄, and Ga then replaced half of the In, evenly in depth and on the sites with fewer neighbours. r²SCAN aged it by keeping whichever of 1022 local disturbances lowered it, and relaxed its atoms and its period at a fixed area. The glass rearranged on that replacement, with atoms moving by up to 2.2 Å, so a site may have other neighbours than in the InGaZnO₄ stack. It is one model of many possible local structures.", "method": "XPS binding energies by ΔSCF in VASP 6.6.1, with plane waves to 420 eV and PAW potentials, in the screened hybrid HSE06, the meta-GGA r²SCAN and the GGA PBEsol, each self-consistent. A binding energy is the total energy with one core electron taken from one atom, less the ground state's, with the atoms held. The valence electrons relax about the hole. The hole is spherical and has no spin, and the other core electrons are frozen, so there are no multiplets, spin–orbit splittings, satellites or widths. The structures were relaxed beforehand in our DFT code's HSE06. The runs have the one k-point (¼, ¼, ¼). The electron leaves the cell, and the hole's periodic images are removed by this study's own solution of Komsa and Pasquarello's model, with the layers' calculated optical permittivities. That leaves a lone hole at its nearest interface, with the thick layer on each side going on for ever, and with any layer of under 8.5 Å between them as it is. No layer has free carriers. The defect has the lowest form that a search found near its site, from starts that were built by rule or proposed by learned potentials. It's named as it was built, and its bonds show what it became. Only a few of the added and near atoms have a hole. Most near ones were picked for a bond to an added atom or for the largest change of their potential in our DFT code, so they aren't typical. Each charge has the spin that a search for lower electronic states found in our DFT code, and keeps it with the hole. Of the charges that stayed at the defect, those given are up to three that HSE06 has lowest as the Fermi level crosses the upper half of the gap of amorphous InGa₃Zn₂O₈, with the one at its top, and the neutral one of a bare O vacancy. None under −4 was tried, and those over +4 only for some impurities and added protons. The defect's own images are removed by that model too, with static permittivities, and its cell is lined up with the clean stack at the far atoms. The PAW files are Al_GW, Ga_d, In_d, O and Zn. VASP's warning from BRMIX comes once, as a charged cell's run starts from neutral atoms' densities, and is harmless there. Where mixing didn't settle, a run went on by direct minimisation, and any error from FEXCP is that first try's.", "known_errors": "Against measurements, this study's HSE06 values (r²SCAN's at metals) were off on average by 0.32 eV (28.4%) in 55 shifts of atoms at interfaces or defects (with the right sign in 50 of the 51 of 0.3 eV or more), 0.33 eV (12.1%) in 16 shifts between layers (with the right sign in 16 of the 16 of 0.3 eV or more) and 0.42 eV (42% of a typical shift of 1 eV) in 38 lines counted from another element's or from a metal's Fermi level. Our marks are 25% with nine right signs in ten for each of the first two groups, and 0.5 eV for the third. By those, the first misses. Without GeO₂'s values, whose miss led us to change Ge's PAW file, the first group was 0.29 eV (26.6%) off, and the first misses. 49 more measured values have no calculated one. A measured peak's assignment to a bonding is itself often inferred, and some were measured on another shell, as Ga's and Ge's 3d. Of the shifts in the first two groups, O's 12 were 0.50 eV (32.1%) off. As a test of the frozen core, HSE06's shifts between gas molecules were set against all-electron ΔSCF in PySCF: O 1s was, on average over 15 shifts, 0.02 eV (1%) off; Al 2p was, on average over 2 shifts, 0.15 eV (12%) off. In r²SCAN, a cell of twice the area moved six shifts in three clean stacks by up to 0.04 eV (4% of a shift of 1 eV), and a 4 × 4 mesh of k-points by up to 0.01. A shift between two layers includes this model's interface dipole. Its error can only be judged from the band offsets, which have the functional's own error too. Over this study's defects the size checks average 0.02, 0.03 and 0.07 eV at charges 0, ±1 and ±2 (about 9, 3 and 6% of the initial-state changes), though far-reaching forms have none. At ±3 and ±4, where few have one, the correction for the defect's images averages 0.4 eV (25%). No higher charge has one, so those are the least sure. ", "notes": ["With the defect in charge +1, 6 bonds beyond the defect's own atoms have formed or broken, so the changes include a rearrangement of the stack.", "With the defect in charge 0, 4 bonds beyond the defect's own atoms have formed or broken, so the changes include a rearrangement of the stack.", "With the defect in charge −2, 6 bonds beyond the defect's own atoms have formed or broken, so the changes include a rearrangement of the stack.", "An unpaired electron splits the lines of the atoms that it lies on, and the values are of the mean.", "No value is given where it wasn't run, as r²SCAN's hole had drawn electrons into an empty level. That is so in HSE06 for O271 in charge +1 and O123 in charge +1.", "No value is given where the hole pulls an empty level under the filled ones, and draws electrons into it, which sudden photoemission need not do. That is so in r²SCAN and PBEsol for O271 in charge +1, O123 in charge +1 and Al191 in charge +1.", "A hole and its periodic images can pull an empty level under the filled ones, and the lowest state then has electrons in that level, which sudden photoemission need not put there. Where that happened or was likely, or the run didn't settle, the value is instead that of the state which direct minimisation reaches from the ground state's orbitals, with no empty bands, of which VASP warns. That is so in r²SCAN and PBEsol for O271 in charge 0 and O123 in charge 0."], "conventions": "A shift is positive where the binding energy is higher, and counts from a layer's mean line in the clean stack: O 1s from that of the amorphous InGa₃Zn₂O₈ and O 1s and Al 2p from that of the amorphous Al₂O₃. A mean line is that of the layer's regular inner atoms, with their mean initial state and the mean screening of up to three of them. A shift's initial-state part is that of the core's Kohn–Sham level in the ground state, and its final-state part is the rest, which comes from how the hole is screened. Where both layers have an element, each atom's shift counts from the layer in which it lies. No shift between the two layers is given, since this model's interface dipole is probably far from a real stack's. Each binding energy is calculated as a difference from the same line in a gas, and put on an absolute scale by the measured O 1s at 539.9 eV in H₂O (as given in Huang, J. Chem. Theory Comput., 20, 7990, 2024) and Al 2p at 79.33 eV in Al(C₅H₇O₂)₃ (as given in Schaaf, Lawrence Berkeley Laboratory preprint LBL-4176, 1975, on an old scale that is probably about 0.2 eV low). A shift uses no measured value. The valence edge of amorphous InGa₃Zn₂O₈ is its bulk's, at the layer's middle in the clean stack, in each functional's own bands, and a crystal's includes spin–orbit coupling. Its distance from this cell's last filled level is our DFT code's, with r²SCAN's for PBEsol. A measurement from the Fermi level is higher by that level's height over the edge. An IAO charge is an atom's charge in our DFT code's intrinsic atomic orbitals, in HSE06, without the hole. Atoms keep their numbers in the clean stack. A depth counts from the plane that divides two layers, which an interface's own atoms can lie on either side of. Interface 1 is amorphous InGa₃Zn₂O₈ under amorphous Al₂O₃. Interface 2 is amorphous InGa₃Zn₂O₈ over amorphous Al₂O₃. Added atoms follow the last. A change is an atom's binding energy with the defect, less its own in the clean stack. Places in Å count from the defect's centre, with z across the layers. A size check is what a cell of twice the area, relaxed again, would add to a line's initial-state part, going by the potential at that atom in our DFT code's HSE06. The values don't include it.", "mean_lines_of_the_clean_stack": [{"line": "O 1s", "layer": "amorphous InGa₃Zn₂O₈", "inner_atoms": 45, "of_which_a_hole_counts_in_the_mean": 3, "shift_eV": "the zero", "O 1s binding energy from the valence edge of amorphous InGa₃Zn₂O₈, eV": {"HSE06": 528.02, "r²SCAN": 528.86, "PBEsol": 529.22}, "standard_deviation_of_their_initial_state_shifts_in_PBEsol_eV": 0.39, "slope_of_the_layer's_initial_state_shifts_along_z_in_PBEsol_eV_per_nm": 0.11, "part of the line that is screening by the other layers, in the continuum model, eV": 0.03}, {"line": "Al 2p", "layer": "amorphous Al₂O₃", "inner_atoms": 24, "of_which_a_hole_counts_in_the_mean": 3, "shift_eV": "the zero", "Al 2p binding energy on a scale that puts the mean O 1s line of the amorphous Al₂O₃ at 531 eV, eV": {"HSE06": 74.55, "r²SCAN": 74.48, "PBEsol": 74.4}, "standard_deviation_of_their_initial_state_shifts_in_PBEsol_eV": 0.3, "slope_of_the_layer's_initial_state_shifts_along_z_in_PBEsol_eV_per_nm": -0.11, "part of the line that is screening by the other layers, in the continuum model, eV": -0.05}, {"line": "O 1s", "layer": "amorphous Al₂O₃", "inner_atoms": 39, "of_which_a_hole_counts_in_the_mean": 3, "shift_eV": "the zero", "standard_deviation_of_their_initial_state_shifts_in_PBEsol_eV": 0.45, "slope_of_the_layer's_initial_state_shifts_along_z_in_PBEsol_eV_per_nm": -0.11, "part of the line that is screening by the other layers, in the continuum model, eV": -0.04}], "the_same_atoms_in_the_clean_stack": [{"atom": "O123", "place": "3.4 Å into the amorphous Al₂O₃ from interface 2", "bonds_angstrom": {"Al175": 1.759, "Al162": 1.848, "Al142": 1.941}, "bond_angles_degrees": [98, 109, 113], "iao_charge": -0.89, "O 1s shift, eV": {"HSE06": -0.52, "r²SCAN": -0.53, "PBEsol": -0.51}, "parts_of_PBEsol's_shift_eV": {"initial_state": -0.39, "final_state": -0.12}}, {"atom": "Al191", "place": "2.7 Å into the amorphous Al₂O₃ from interface 2", "bonds_angstrom": {"O118": 1.765, "O86": 1.768, "O255": 1.77, "O235": 1.771}, "iao_charge": 1.35, "Al 2p shift, eV": {"HSE06": 0.01, "r²SCAN": -0.01, "PBEsol": 0.02}, "parts_of_PBEsol's_shift_eV": {"initial_state": 0.04, "final_state": -0.02}}], "with_the_defect": [{"charge": "+1", "net_spin_moment_mu_B": 1, "hirshfeld_spins_in_dft's_HSE06": {"O123": 0.34, "O271": 0.54}, "Fermi levels at which our DFT code's HSE06 has it lowest of the charges that stayed at the defect, in eV over the valence edge of amorphous InGa₃Zn₂O₈ where that layer comes nearest, in a gap of 2.86 eV": [0.29, 1.6], "place": "2.2 Å into the amorphous Al₂O₃ from interface 2", "new_bonds_angstrom": {"O82–Al176": 2.03, "O123–O271": 1.3, "Al191–O271": 2.02}, "broken_bonds_angstrom": {"O82–Al149": 2.68, "O123–Al142": 2.72, "O123–Al162": 2.56, "Al146–O213": 2.69, "Al165–O222": 2.48}, "atoms_with_a_hole": [{"atom": "O271", "which": "added", "place": "2.2 Å into the amorphous Al₂O₃ from interface 2", "bonds_angstrom": {"O123": 1.301, "Al191": 2.022}, "bond_angles_degrees": [121], "iao_charge": -0.12, "size_check_eV": -0.03}, {"atom": "O123", "which": "bonded to the added O", "place": "3.2 Å into the amorphous Al₂O₃ from interface 2", "bonds_angstrom": {"O271": 1.301, "Al175": 1.877}, "bond_angles_degrees": [109], "iao_charge": -0.26, "size_check_eV": -0.01}, {"atom": "Al191", "which": "bonded to the added O", "place": "2.6 Å into the amorphous Al₂O₃ from interface 2", "bonds_angstrom": {"O118": 1.793, "O235": 1.806, "O86": 1.818, "O255": 1.828, "O271": 2.022}, "iao_charge": 1.3, "Al 2p shift, eV": {"HSE06": 0.17}, "change_eV": {"HSE06": 0.16}, "size_check_eV": 0.0}], "near_atoms_angstrom": {"O271": [0.0, 0.0, 0.0], "O123": [-0.47, 0.76, -0.94], "Al191": [1.26, -1.52, -0.43], "O118": [1.2, -1.67, 1.36], "O73": [2.2, 1.31, 0.17], "Al175": [0.3, 0.27, -2.58], "O255": [1.67, -0.58, -1.94], "O269": [-2.37, -0.97, -0.77], "O235": [-0.13, -2.58, -0.9], "O69": [-2.01, 0.12, 1.91], "In27": [-0.41, -1.15, 2.61], "Al144": [-1.49, -1.99, -1.9], "Al166": [1.39, 2.81, 0.36], "Al170": [-2.85, -1.03, 0.92], "O209": [0.03, 2.91, 1.48], "O223": [-0.98, -0.79, -3.11], "O139": [0.71, 3.08, -1.23]}, "PBEsol's initial-state changes of the near atoms' lines, with no hole, eV": {"O123 1s": 3.85, "Al191 2p": 0.14, "O118 1s": -0.16, "O73 1s": 0.42, "Al175 2p": 0.55, "O255 1s": -0.02, "O269 1s": 0.58, "O235 1s": 0.02, "O69 1s": 0.02, "In27 3d": 0.03, "Al144 2p": 0.32, "Al166 2p": 0.39, "Al170 2p": 0.33, "O209 1s": 0.18, "O223 1s": 0.37, "O139 1s": 0.6}}, {"charge": "0", "net_spin_moment_mu_B": 0, "Fermi levels at which our DFT code's HSE06 has it lowest of the charges that stayed at the defect, in eV over the valence edge of amorphous InGa₃Zn₂O₈ where that layer comes nearest, in a gap of 2.86 eV": [1.61, 2.28], "place": "2.9 Å into the amorphous Al₂O₃ from interface 2", "new_bonds_angstrom": {"O123–O271": 1.46, "Al144–O271": 2.05, "Al165–O269": 1.96, "Al175–O271": 2.1, "Al191–O271": 2.12}, "broken_bonds_angstrom": {"O82–Al149": 2.51, "O123–Al142": 2.65, "Al162–O269": 2.54}, "atoms_with_a_hole": [{"atom": "O271", "which": "added", "place": "2.9 Å into the amorphous Al₂O₃ from interface 2", "bonds_angstrom": {"O123": 1.459, "Al144": 2.049, "Al175": 2.097, "Al191": 2.116}, "iao_charge": -0.45, "O 1s shift, eV": {"HSE06": 1.63, "r²SCAN": 1.47, "PBEsol": 1.41}, "parts_of_PBEsol's_shift_eV": {"initial_state": 1.88, "final_state": -0.47}, "size_check_eV": -0.04}, {"atom": "O123", "which": "bonded to the added O", "place": "3.4 Å into the amorphous Al₂O₃ from interface 2", "bonds_angstrom": {"O271": 1.459, "Al175": 1.871, "Al162": 1.9}, "bond_angles_degrees": [77, 116, 117], "iao_charge": -0.46, "O 1s shift, eV": {"HSE06": 2.16, "r²SCAN": 2.03, "PBEsol": 1.95}, "parts_of_PBEsol's_shift_eV": {"initial_state": 2.4, "final_state": -0.45}, "change_eV": {"HSE06": 2.68, "r²SCAN": 2.56, "PBEsol": 2.46}, "parts_of_PBEsol's_change_eV": {"initial_state": 2.8, "final_state": -0.34}, "size_check_eV": 0.02}, {"atom": "Al191", "which": "bonded to the added O", "place": "2.7 Å into the amorphous Al₂O₃ from interface 2", "bonds_angstrom": {"O118": 1.787, "O235": 1.808, "O255": 1.816, "O86": 1.834, "O271": 2.116}, "iao_charge": 1.32, "Al 2p shift, eV": {"HSE06": -0.07, "r²SCAN": -0.07, "PBEsol": -0.08}, "parts_of_PBEsol's_shift_eV": {"initial_state": 0.01, "final_state": -0.09}, "change_eV": {"HSE06": -0.08, "r²SCAN": -0.06, "PBEsol": -0.1}, "parts_of_PBEsol's_change_eV": {"initial_state": -0.03, "final_state": -0.07}, "size_check_eV": -0.01}], "near_atoms_angstrom": {"O271": [0.0, 0.0, 0.0], "O123": [-0.46, 1.29, -0.5], "Al144": [-0.92, -1.43, -1.15], "Al175": [0.8, 0.77, -1.78], "Al191": [1.81, -1.08, 0.14], "O235": [0.49, -2.24, -0.29], "O269": [-2.3, -0.98, -0.11], "O223": [-0.38, -0.34, -2.51], "O255": [2.29, -0.03, -1.26], "O118": [1.78, -1.12, 1.93], "Al162": [-2.27, 1.37, -1.06], "Al170": [-2.31, -0.65, 1.6], "O69": [-1.41, 0.55, 2.51], "In27": [0.18, -0.69, 3.21], "O73": [2.82, 1.77, 0.83], "O222": [-3.31, 1.56, 0.29], "O125": [1.27, 2.2, -2.68]}, "PBEsol's initial-state changes of the near atoms' lines, with no hole, eV": {"O123 1s": 2.8, "Al144 2p": -0.15, "Al175 2p": 0.3, "Al191 2p": -0.03, "O235 1s": -0.49, "O269 1s": -0.24, "O223 1s": -0.43, "O255 1s": -0.38, "O118 1s": -0.24, "Al162 2p": 0.16, "Al170 2p": -0.17, "O69 1s": -0.08, "In27 3d": -0.13, "O73 1s": 0.03, "O222 1s": -0.23, "O125 1s": 0.03}}, {"charge": "−2", "net_spin_moment_mu_B": 0, "Fermi levels at which our DFT code's HSE06 has it lowest of the charges that stayed at the defect, in eV over the valence edge of amorphous InGa₃Zn₂O₈ where that layer comes nearest, in a gap of 2.86 eV": [2.29, 2.86], "place": "2.8 Å into the amorphous Al₂O₃ from interface 2", "new_bonds_angstrom": {"Ga34–O135": 2.12, "Zn46–O136": 2.22, "Al144–O271": 1.91, "Al165–O269": 1.93, "Al175–O271": 1.87, "Al191–O271": 1.8}, "broken_bonds_angstrom": {"Ga32–O135": 2.6, "Zn46–O77": 2.52, "Al162–O269": 2.87}, "atoms_with_a_hole": [{"atom": "O271", "which": "added", "place": "2.8 Å into the amorphous Al₂O₃ from interface 2", "bonds_angstrom": {"Al191": 1.801, "Al175": 1.872, "Al144": 1.914}, "bond_angles_degrees": [92, 96, 98], "iao_charge": -0.94, "O 1s shift, eV": {"HSE06": -2.46, "r²SCAN": -2.46, "PBEsol": -2.3}, "parts_of_PBEsol's_shift_eV": {"initial_state": -2.11, "final_state": -0.19}}, {"atom": "O123", "which": "2.5 Å from the defect's centre", "place": "3.7 Å into the amorphous Al₂O₃ from interface 2", "bonds_angstrom": {"Al162": 1.77, "Al175": 1.795, "Al142": 1.797}, "bond_angles_degrees": [102, 120, 124], "iao_charge": -0.9, "O 1s shift, eV": {"HSE06": -1.5, "r²SCAN": -1.49, "PBEsol": -1.41}, "parts_of_PBEsol's_shift_eV": {"initial_state": -1.49, "final_state": 0.08}, "change_eV": {"HSE06": -0.98, "r²SCAN": -0.96, "PBEsol": -0.9}, "parts_of_PBEsol's_change_eV": {"initial_state": -1.1, "final_state": 0.2}}, {"atom": "Al191", "which": "bonded to the added O", "place": "2.7 Å into the amorphous Al₂O₃ from interface 2", "bonds_angstrom": {"O271": 1.801, "O118": 1.826, "O235": 1.834, "O255": 1.859, "O86": 1.898}, "iao_charge": 1.29, "Al 2p shift, eV": {"HSE06": -1.54, "r²SCAN": -1.51, "PBEsol": -1.43}, "parts_of_PBEsol's_shift_eV": {"initial_state": -1.33, "final_state": -0.1}, "change_eV": {"HSE06": -1.55, "r²SCAN": -1.5, "PBEsol": -1.45}, "parts_of_PBEsol's_change_eV": {"initial_state": -1.38, "final_state": -0.07}}], "near_atoms_angstrom": {"O271": [0.0, 0.0, 0.0], "Al191": [1.53, -0.95, 0.05], "Al175": [0.47, 1.07, -1.46], "Al144": [-1.0, -1.19, -1.12], "O235": [0.4, -2.28, -0.51], "O255": [2.14, 0.27, -1.22], "O123": [-0.87, 2.13, -0.91], "O223": [-0.51, -0.09, -2.49], "O269": [-2.51, -0.81, -0.22], "O118": [1.61, -1.09, 1.87], "Al170": [-2.46, -0.4, 1.45], "In27": [0.02, -0.49, 2.97], "O69": [-1.61, 0.78, 2.45], "Al162": [-2.58, 1.86, -1.28], "O73": [2.64, 2.05, 1.01], "O252": [-1.91, -1.77, 2.47], "O86": [3.16, -1.9, 0.24]}, "PBEsol's initial-state changes of the near atoms' lines, with no hole, eV": {"Al191 2p": -1.38, "Al175 2p": -1.07, "Al144 2p": -1.17, "O235 1s": -1.68, "O255 1s": -1.5, "O123 1s": -1.1, "O223 1s": -1.46, "O269 1s": -1.09, "O118 1s": -0.79, "Al170 2p": -0.58, "In27 3d": -0.48, "O69 1s": -0.38, "Al162 2p": -0.97, "O73 1s": -0.31, "O252 1s": -0.33, "O86 1s": -0.92}}], "agreement_of_the_functionals_on_the_changes": {"margin": 0.1, "all methods": {"on_each_atom's_sign": {"agree": 3, "disagree": 0, "too_close_to_tell": 1}, "on_each_pair's_order": {"agree": 6, "disagree": 0}}, "r²SCAN against HSE06": {"on_each_atom's_sign": {"agree": 3, "disagree": 0, "too_close_to_tell": 1}, "on_each_pair's_order": {"agree": 6, "disagree": 0}, "mean_difference": -0.0075, "mean_absolute_difference_as_percent_of_the_mean_size": 4.0, "mean_absolute_difference_in_changes_between_atoms_as_percent_of_their_mean_size": 3.8}, "PBEsol against HSE06": {"on_each_atom's_sign": {"agree": 3, "disagree": 0, "too_close_to_tell": 1}, "on_each_pair's_order": {"agree": 6, "disagree": 0}, "mean_difference": -0.015, "mean_absolute_difference_as_percent_of_the_mean_size": 7.9, "mean_absolute_difference_in_changes_between_atoms_as_percent_of_their_mean_size": 7.8}}, "median minutes for one hole on 32 CPUs, with each functional starting from the last one's orbitals": {"PBEsol": 9.1, "r²SCAN": 6.5, "HSE06": 62.9}, "run_times": ["single points of the ground state in VASP, in PBEsol, then r²SCAN, then HSE06, 4 runs (270 to 271 atoms): 4,429 to 12,507 s each on 32 vCPUs (AMD EPYC, Intel Xeon).", "single points with a core hole in VASP, in PBEsol, then r²SCAN, then HSE06, 18 runs (270 to 271 atoms): 3,845 to 9,942 s each on 32 vCPUs (AMD EPYC, Intel Xeon).", "single points with a core hole in VASP, in PBEsol, then r²SCAN, 2 runs (271 atoms): 2,247 to 3,421 s each on 32 vCPUs (AMD EPYC).", "single points with a core hole and no empty bands in VASP, from PBEsol's ground state, in PBEsol, then r²SCAN, 2 runs (271 atoms): 1,333 to 2,019 s each on 32 vCPUs (AMD EPYC)."]}